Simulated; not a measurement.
{"formula": "Ca4MnN4", "space_group": "Pnma", "property": "band gap and magnetic moments under pressure", "method": {"name": "r²SCAN, from cells of slightly less and more volume with the shape and atoms relaxed, at 0 K", "program": "dft", "known_error": "In our tests of r²SCAN on nine mostly stiff crystals without moments, the gap's dE/d ln V was on average 1.0 eV from the measured one and its dE/dP 7 meV per GPa, though a soft crystal's error per GPa can be many times that, and those tests say nothing of a magnet's slopes."}, "notes": ["The remaining notes are on the crystal's structure and ground state.", "r²SCAN can choose the wrong magnetic order, or give one to a crystal that really has none."], "caution": "Some of these results are doubtful; see the notes after them.", "structure": {"cell": {"a": 11.037, "b": 4.892, "c": 10.844}, "sites": [["Ca", "4c", 0.0599, 0.25, 0.1122], ["Ca", "4c", 0.2309, 0.25, 0.4748], ["Ca", "4c", 0.3696, 0.25, 0.1573], ["Ca", "4c", 0.4029, 0.25, 0.8162], ["Mn", "4c", 0.1309, 0.25, 0.8504], ["N", "4c", 0.0751, 0.25, 0.3309], ["N", "4c", 0.1762, 0.25, 0.7029], ["N", "4c", 0.2369, 0.25, 0.9746], ["N", "4c", 0.4865, 0.25, 0.6053]], "relaxed_in": "r²SCAN", "starting_structure": "a calculated one from the Materials Project"}, "values": {"gap_slope_with_pressure_meV_per_GPa": -5.1, "gap_slope_with_log_volume_eV": 0.34, "least_direct_gap_slope_with_log_volume_eV": 0.34, "log_moment_slope_with_log_volume": 0.47, "hydrostatic_bulk_modulus_GPa": 67.2}, "ground_state": {"method": "r²SCAN", "program": "dft", "energy_above_hull_meV_per_atom": 66, "band_gap_eV": 0.69, "magnetic_order": "antiferromagnetic"}, "notes_on_the_results": {"notes": ["With 2% less and more volume (steps of 0.02 in ln V), and the shape and atoms relaxed, in the same magnetic order, the pressure changes by +1.40 and −1.29 GPa, which is a bulk modulus of 67.2 GPa. Each 1% of volume changes a by 0.59%, b by 0.12% and c by 0.29%.", "The r²SCAN gap changes by −7 meV when squeezed and by +6 meV when stretched, so dE/d ln V is 0.34 eV and dE/dP is −5.1 meV per GPa.", "The gap stays direct, so the least direct gap has nearly the same slope.", "The integral of the spin density's size, which is 0.15 μB per atom, changes by −0.94% when squeezed and by +0.93% when stretched, so d ln m/d ln V is 0.47.", "A slope of under 1 eV in the volume is within the method's error, so even its sign is unsure.", "The remaining notes are on the crystal's structure and ground state.", "Without a U, the gap in r²SCAN of a compound with moments on an open d shell can be several times too narrow."]}, "run_times": {"this_property": ["r²SCAN relaxation in a fixed cell, 7 runs (72 atoms, 36 k-points, spin-polarised): from 2.1 min (2 steps) to 9.5 min (7 steps) on 16 vCPUs (Intel Xeon), summing to 36 min.", "r²SCAN single point with band energies, 3 runs (72 atoms, 36 k-points, bands at 80 k-points, spin-polarised): 5.1 to 6.8 min each on 16 vCPUs (Intel Xeon), summing to 19 min.", "Together these used 14 vCPU-hours."]}}